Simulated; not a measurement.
{"formula": "CaLaPd2Pt6B2", "space_group": "P6/mmm", "property": "orbital make-up of the electronic states", "method": {"name": "r²SCAN, with Löwdin's projections of the states", "program": "our DFT code", "known_error": "In our tests on 61 crystals, our DFT code and VASP agreed within 0.05 eV on a centre and 1 point on a share nine times in ten, but another choice of orbitals often changes a share by 10 to 60% of itself, and typically moves a centre by 0.1 eV, or by 0.3 for an early metal's d and 0.7 for a metal's p."}, "notes": ["Our DFT code projects the states on free atoms' orbitals, made orthogonal by Löwdin's method, and our own script averages over energy, so counts and shares are approximate.", "A shell's centre is the mean energy of the middle 80% of its filled states, over all its element's atoms, and its marks are the means around their 10% and 90% points. Its count includes its share of the bonds, so a formally empty shell has one too.", "Energies are from the Fermi level, and states are counted down to −12 eV, or −17 for La 5d and B 2p. A shell may have gaps between its marks, so its centre is a mean and needn't be a level. Weight in a distant band can pull a mark far out, and the centre too.", "Densities of states are of both spins, and are converged to about 5%, except beside narrow peaks and in dips. Those at the Fermi level are averaged over about 0.1 eV, so beside a steep edge they take in its tail.", "The rest of the states lies in shells that aren't named, such as most elements' outer s, or in no orbital, as between the atoms. Most metals' empty p shells aren't projected on, so their neighbours' counts and shares take in part of that weight.", "The empty d shell of Ca is projected on for the shares, and not for the counts.", "The d shells of Ca and La are wide enough to take in part of the neighbours' states, so their weight in the filled states and at the Fermi level can be too high.", "The f shell of La is empty in the free atom, so its count is mixed in from other states, and its weight in the filled states and at the Fermi level depends much on the projection.", "These states are calculated without spin–orbit coupling, which would split Pt 5d."], "structure": {"cell": {"a": 5.461, "c": 7.591}, "sites": [["Ca", "1a", 0, 0, 0], ["La", "1b", 0, 0, 0.5], ["Pd", "2d", "1/3", "2/3", 0.5], ["Pt", "6i", 0.5, 0, 0.1977], ["B", "2c", "1/3", "2/3", 0]], "relaxed_in": "r²SCAN", "starting_structure": "a calculated one from the Open Quantum Materials Database"}, "values": {"filled_shells": {"La 5d": {"electrons_per_atom": 1.9, "centre_eV": -2.83, "lower_mark_eV": -5.1, "upper_mark_eV": -0.7}, "La 4f": {"electrons_per_atom": 0.2, "centre_eV": -2.0, "lower_mark_eV": -4.2, "upper_mark_eV": -0.4}, "Pd 4d": {"electrons_per_atom": 9.3, "centre_eV": -2.53, "lower_mark_eV": -4.4, "upper_mark_eV": -1.0}, "Pt 5d": {"electrons_per_atom": 8.9, "centre_eV": -3.72, "lower_mark_eV": -6.3, "upper_mark_eV": -1.4}, "B 2p": {"electrons_per_atom": 2.5, "centre_eV": -5.43, "lower_mark_eV": -7.7, "upper_mark_eV": -1.3}}, "states_at_the_fermi_level_per_eV_per_atom": 0.24, "mean_states_per_eV_per_atom_in_ranges_from_the_fermi_level": {"−1.5 to 0 eV": 0.68, "−0.3 to 0 eV": 0.32, "0 to 0.3 eV": 0.23, "0 to 1.5 eV": 0.33}, "shares_at_the_fermi_level_percent": {"Pt 5d": 40, "Pd 4d": 12, "B 2p": 10, "La 5d": 7, "Ca 3d": 3, "La 4f": 1, "the rest": 27}, "states_at_the_fermi_level_per_eV_per_atom_of_its_element": {"Ca 3d": 0.093, "La 5d": 0.19, "La 4f": 0.036, "Pd 4d": 0.18, "Pt 5d": 0.19, "B 2p": 0.14}}, "ground_state": {"method": "r²SCAN", "program": "our DFT code", "energy_above_hull_meV_per_atom": 0, "magnetic_order": "none"}, "notes_on_the_results": {"notes": ["Within 1.5 eV of the Fermi level the density of states, per eV and atom and averaged over about 0.1 eV, is highest (1.08) at −1.20 eV. Within 1.5 eV of the Fermi level it is lowest (0.22) at +0.10 eV."]}, "run_times": {"this_property": ["Our DFT code, r²SCAN single point with density of states, 2 runs (12 atoms, 320 k-points, 1,764-point k-mesh for the density of states): 19 to 20 s each on 16 vCPUs (AMD EPYC).", "Of these, the runs added for the analysis of the shells (methods run: r²SCAN) used 5.1 vCPU-minutes.", "Of these, the runs added for the analysis of the Fermi level (methods run: r²SCAN) used 5.3 vCPU-minutes.", "A calculation may also rest on runs that weren't added for it."]}}